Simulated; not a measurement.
{"title": "The residual resistivity of amorphous Ru45W30N25", "composition, at.%": {"Ru": 45.0, "W": 30.0, "N": 25.0}, "series": ["The residual resistivity of amorphous Ru–W–N with Ru:W about 3:2", "The residual resistivity of amorphous Ru–W–N with about 25 at.% N"], "method": "The Kubo–Greenwood formula, summed by our own script on the levels and velocities of plane-wave PAW DFT in VASP 6.6.1, in r²SCAN, PBEsol and LDA, all on structures that PBEsol relaxed at 520 eV on 2×2×2 k-points. Each method has one self-consistent run on each cell, on 8 other inequivalent k-points, at 400 eV, with a Gaussian smearing of 0.1 eV and the PBE PAW datasets N, Ru and W. The runs have no spin, and no moments were tried. A periodic cell conducts perfectly by itself, so each one's conductivity, as a mean over directions, was summed with an added scattering rate η of 0.1 to 0.5 eV (a Lorentzian's half width), and fitted to 1/(ρ + aη) + cη. The result is the cells' mean ρ, and the extrapolation is our own. The atoms are at rest, so it leaves out phonons, as well as grain boundaries, surfaces, spin–orbit coupling and localisation beyond the cell.", "structures found by": "Three glasses of 140 atoms in a cube were quenched on the learned potential PET-MAD-XS, which has no spin, with every mass set to 40 u. Each random packing was held at 4200 K for 4 ps, cooled to 1260 K at a fixed volume, in 20 ps, and then further at zero pressure. The learned potential PET-MAD relaxed its atoms, and PBEsol then relaxed those and its volume. That is a far faster quench than any real one, and a deposited film may be less dense, differently ordered, partly crystalline or of several phases.", "our tests": "We haven't tested the size of the glass's cell, or the speed of its quench.", "lab check": "This method missed its lab check on glasses. r²SCAN (or PBEsol, for one with moments) was off by a factor of 1.5 on average, where our limit for passing is 1.35, against the measured resistivities of 14 amorphous alloys of transition metals with Si, Al or N. It was too low for 12 of them, and sevenfold too low for the richest in Si. It also put two of Ti with Si in the wrong order, among three pairs that differ only in composition. All were of two elements, only one had N, and none had Cu, Ru, Rh, Ir, B, C, O or two transition metals.", "results": {"r²SCAN": {"the residual resistivity, in µΩ·cm": 165, "the same from each cell alone, µΩ·cm": [170, 168, 156], "the same from η of 0.2 to 0.6 eV, µΩ·cm": 163, "states at the Fermi level, per eV and atom": 0.6}, "PBEsol": {"the residual resistivity, in µΩ·cm": 156, "the same from each cell alone, µΩ·cm": [162, 159, 149], "the same from η of 0.2 to 0.6 eV, µΩ·cm": 154, "states at the Fermi level, per eV and atom": 0.65}, "LDA": {"the residual resistivity, in µΩ·cm": 155, "the same from each cell alone, µΩ·cm": [160, 157, 147], "the same from η of 0.2 to 0.6 eV, µΩ·cm": 153, "states at the Fermi level, per eV and atom": 0.65}}, "the methods' range, as % of their mean": 6, "each element's rough share of the states at the Fermi level within the atoms' spheres, in r²SCAN, %": {"Ru": 67, "W": 28, "N": 4}, "the relaxed cells, in PBEsol": {"density, g/cm³": 13.6, "shortest and typical distance from an atom of the first element to the nearest of the second, Å": {"N–N": [2.43, 2.65], "N–W": [1.9, 2.01], "N–Ru": [1.92, 2.04], "W–W": [2.59, 2.82], "W–Ru": [2.39, 2.56], "Ru–Ru": [2.37, 2.57]}}, "the first cell": {"vectors, Å": [[12.072, 0.0, 0.0], [0.0, 12.072, 0.0], [0.0, 0.0, 12.072]], "atoms, Å": [["N", 3.22, 2.81, 4.09], ["N", 4.81, 6.85, 8.84], ["N", 3.45, 9.99, 11.12], ["N", 9.15, 6.6, 11.95], ["N", 0.92, 2.4, 7.68], ["N", 5.58, 9.29, 9.34], ["N", 4.86, 4.25, 11.64], ["N", 1.15, 2.28, 2.1], ["N", 3.3, 1.26, 6.46], ["N", 6.56, 6.24, 11.16], ["N", 2.87, 4.1, 6.5], ["N", 3.52, 0.06, 4.23], ["N", 5.62, 1.72, 4.6], ["N", 2.25, 11.16, 7.41], ["N", 3.8, 2.14, 1.28], ["N", 7.91, 3.88, 6.3], ["N", 3.06, 7.47, 7.06], ["N", 7.53, 3.41, 0.26], ["N", 2.74, 4.67, 1.72], ["N", 5.61, 10.25, 6.36], ["N", 10.33, 1.03, 4.99], ["N", 1.88, 8.83, 9.11], ["N", 6.81, 9.08, 11.73], ["N", 8.31, 8.82, 1.77], ["N", 7.84, 11.57, 2.03], ["N", 1.84, 3.65, 11.35], ["N", 4.86, 4.91, 5.03], ["N", 6.51, 1.87, 2.07], ["N", 2.5, 5.46, 4.41], ["N", 10.93, 11.86, 8.5], ["N", 8.63, 1.14, 9.04], ["N", 0.57, 3.09, 4.84], ["N", 8.53, 10.42, 8.6], ["N", 0.98, 0.42, 4.78], ["N", 0.89, 9.93, 5.51], ["Ru", 11.9, 8.57, 8.79], ["Ru", 3.54, 3.09, 10.43], ["Ru", 7.41, 5.89, 0.98], ["Ru", 8.33, 7.0, 5.92], ["Ru", 6.93, 0.23, 0.45], ["Ru", 8.75, 11.78, 5.19], ["Ru", 5.38, 4.12, 8.38], ["Ru", 10.19, 10.29, 7.32], ["Ru", 4.94, 2.9, 2.95], ["Ru", 10.1, 6.8, 4.15], ["Ru", 9.79, 3.39, 6.35], ["Ru", 11.59, 1.34, 1.06], ["Ru", 5.38, 0.91, 10.38], ["Ru", 11.43, 8.8, 3.29], ["Ru", 8.31, 4.81, 4.49], ["Ru", 11.88, 3.13, 11.23], ["Ru", 5.86, 5.63, 3.44], ["Ru", 9.62, 2.95, 0.55], ["Ru", 4.12, 9.45, 5.12], ["Ru", 9.35, 9.12, 5.09], ["Ru", 10.51, 1.02, 6.94], ["Ru", 6.73, 10.03, 4.42], ["Ru", 4.23, 0.19, 0.73], ["Ru", 1.66, 11.32, 1.18], ["Ru", 6.03, 7.63, 5.32], ["Ru", 10.8, 5.36, 11.98], ["Ru", 0.18, 11.89, 11.15], ["Ru", 0.21, 7.56, 0.0], ["Ru", 5.58, 1.7, 7.83], ["Ru", 9.62, 0.18, 11.95], ["Ru", 4.63, 10.93, 3.1], ["Ru", 1.25, 1.63, 9.55], ["Ru", 6.76, 6.89, 8.08], ["Ru", 2.56, 6.53, 2.72], ["Ru", 7.23, 2.09, 5.74], ["Ru", 9.57, 3.93, 10.17], ["Ru", 3.93, 8.34, 10.04], ["Ru", 7.76, 11.6, 10.12], ["Ru", 10.82, 5.83, 6.57], ["Ru", 1.0, 6.61, 7.47], ["Ru", 11.17, 5.99, 9.2], ["Ru", 9.63, 5.03, 2.24], ["Ru", 11.56, 11.27, 2.55], ["Ru", 7.83, 2.89, 8.35], ["Ru", 2.93, 7.39, 0.24], ["Ru", 11.34, 9.87, 0.51], ["Ru", 3.81, 9.72, 1.06], ["Ru", 1.46, 8.8, 1.86], ["Ru", 1.65, 6.92, 10.04], ["Ru", 11.98, 6.32, 2.25], ["Ru", 11.3, 3.33, 8.4], ["Ru", 8.81, 5.23, 7.91], ["Ru", 1.88, 8.45, 4.35], ["Ru", 0.66, 11.14, 8.69], ["Ru", 10.21, 8.04, 10.72], ["Ru", 9.48, 0.6, 2.33], ["Ru", 9.33, 2.5, 3.88], ["Ru", 5.69, 11.09, 8.33], ["Ru", 0.73, 6.24, 4.74], ["Ru", 8.7, 9.81, 11.96], ["Ru", 9.46, 7.75, 8.11], ["Ru", 2.75, 11.89, 10.73], ["Ru", 11.81, 3.78, 1.71], ["W", 3.04, 2.8, 8.02], ["W", 2.81, 1.28, 2.81], ["W", 7.35, 3.7, 2.3], ["W", 8.37, 6.38, 10.12], ["W", 3.72, 6.66, 5.34], ["W", 7.56, 8.99, 9.72], ["W", 5.42, 10.51, 11.13], ["W", 2.09, 1.75, 0.13], ["W", 1.78, 3.98, 3.38], ["W", 11.42, 11.21, 5.08], ["W", 7.76, 0.29, 7.49], ["W", 4.28, 5.82, 10.46], ["W", 1.36, 4.52, 9.51], ["W", 4.58, 5.37, 1.32], ["W", 5.6, 2.52, 0.33], ["W", 6.35, 5.13, 6.27], ["W", 0.82, 4.16, 6.56], ["W", 4.67, 8.09, 2.89], ["W", 10.32, 10.46, 10.01], ["W", 7.65, 7.47, 3.2], ["W", 4.93, 0.06, 5.71], ["W", 10.51, 1.31, 9.83], ["W", 5.48, 7.62, 0.2], ["W", 9.89, 7.54, 1.44], ["W", 11.8, 1.61, 3.59], ["W", 1.95, 10.91, 3.87], ["W", 6.68, 4.27, 10.49], ["W", 3.51, 0.24, 8.41], ["W", 6.56, 9.91, 1.62], ["W", 1.3, 0.74, 6.7], ["W", 7.97, 1.96, 10.86], ["W", 2.0, 9.23, 7.07], ["W", 3.34, 5.59, 7.89], ["W", 1.47, 5.31, 0.32], ["W", 11.05, 4.33, 4.31], ["W", 1.49, 9.58, 10.94], ["W", 9.21, 10.18, 2.9], ["W", 7.6, 9.48, 6.9], ["W", 6.83, 0.44, 3.54], ["W", 4.83, 8.6, 7.55], ["W", 11.66, 8.39, 6.02], ["W", 4.48, 3.02, 5.73]]}, "run_times": ["melting and quenching, on the learned potential PET-MAD-XS, 3 runs (140 atoms): 1,294 to 1,306 s each on 4 vCPUs (AMD EPYC).", "relaxations with the learned potential PET-MAD, and not DFT, 3 runs (140 atoms): 39 to 44 s each on 4 vCPUs (AMD EPYC).", "PBEsol relaxation, in VASP, 9 runs (140 atoms): 227 to 3,445 s each on 32 vCPUs (AMD EPYC, Intel Xeon).", "r²SCAN single point with optical matrix elements, in VASP, 3 runs (140 atoms): 1,356 to 1,668 s each on 32 vCPUs (AMD EPYC, Intel Xeon).", "PBEsol single point with optical matrix elements, in VASP, 3 runs (140 atoms): 705 to 999 s each on 32 vCPUs (AMD EPYC).", "LDA single point with optical matrix elements, in VASP, 3 runs (140 atoms): 715 to 966 s each on 32 vCPUs (AMD EPYC)."]}